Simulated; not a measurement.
{"formula": "PbSn3Se4", "space_group": "Cmmm", "property": "band gap", "method": {"name": "HSE06, without phonons or spin–orbit coupling, but for the values that name the coupling", "program": "dft", "known_error": "In our tests HSE06 closed several narrow gaps, of up to 0.3 eV, and an optical one of 0.75 eV. A zero can also be false where the real crystal has a lower symmetry."}, "notes": ["The calculation keeps the crystal's symmetry, so it could miss a gap that needs orbitals or charges to order, or atoms to pair.", "The remaining notes are on the crystal's structure and ground state.", "The ground state's two gaps alone don't show whether spin–orbit coupling has inverted the bands."], "caution": "The crystal's structure or ground state is in some doubt; see the notes after the results.", "values": {"band_gap_eV": 0.0, "band_gap_with_spin_orbit_eV": 0.0}, "structure": {"cell": {"a": 8.525, "b": 12.052, "c": 4.259}, "sites": [["Pb", "2a", 0, 0, 0], ["Sn", "2b", 0.5, 0, 0], ["Sn", "4f", 0.25, 0.25, 0.5], ["Se", "4h", 0.2554, 0, 0.5], ["Se", "4i", 0, 0.2527, 0]], "relaxed_in": "r²SCAN+rVV10", "starting_structure": "a calculated one from the Alexandria database"}, "ground_state": {"method": "r²SCAN+rVV10", "program": "dft", "energy_above_hull_meV_per_atom": 35, "band_gap_eV": 0.0, "band_gap_with_spin_orbit_eV": 0.06, "magnetic_order": "none"}, "notes_on_the_results": {"notes": ["The valence and conduction bands overlap, by at least 0.04 eV.", "When HSE06 is made self-consistent with spin–orbit coupling, any gap is still under 0.05 eV.", "The remaining notes are on the crystal's structure and ground state.", "The ground state's bands, in r²SCAN+rVV10, touch or overlap only slightly, and that functional can close a real gap."]}, "run_times": {"this_property": ["HSE06 single point with band energies (8 atoms, 105 k-points, bands at 6 k-points): 61 s on 16 vCPUs (Intel Xeon).", "HSE06+SOC single point with band energies (8 atoms, 105 k-points, bands at 3 k-points): 5.7 min on 32 vCPUs (Intel Xeon).", "Together these used 3.3 vCPU-hours."]}}